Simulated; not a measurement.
{"formula": "La5Rh2Bi", "space_group": "I4/mcm", "property": "magnetic ground state among collinear orders", "method": {"name": "r²SCAN", "program": "dft", "known_error": "On metals with no moment on V to Ni or in an f shell in our tests, it told rightly whether a magnet has a net moment or is an antiferromagnet in 4 of 7, gave moments to 7 of 18 that have no magnetic order, and made weak magnets' moments several times too large. Its competing phases and elements may have used any of our builds. Put on one zero, their energies agreed within 0.13 meV per atom in nine of ten, but about one magnetic run in fifty ended in another state."}, "notes": ["The moments are spins alone, and a site's is that within a sphere whose radius is about 0.4 of its atom's shortest bond.", "A label such as La1 counts that element's sites, in the structure's order.", "The values with spin–orbit coupling rest on a further run, with no atom moved and the spins started along c. All the others leave it out."], "caution": "Some of these results are doubtful; see the notes after them.", "values": {"magnetic_order": "ferromagnetic", "kind_of_order_is_decided_in_this_method": false, "net_moment_μB_per_formula_unit": 0.63, "magnetisation_T": 0.031, "site_moments_μB": {"La1": -0.04, "La2": 0.04, "Rh": 0.03}, "spin_polarisation_at_fermi_level_percent": -20, "with_spin_orbit": {"net_spin_moment_μB_per_formula_unit": 0.77}, "without_it_on_the_same_k_points": {"net_spin_moment_μB_per_formula_unit": 0.79}, "list_of_orders": [{"order": "parallel spins", "energy_meV_per_magnetic_atom": 0}, {"order": "no moments", "energy_meV_per_magnetic_atom": 2.5}]}, "structure": {"cell": {"a": 8.192, "c": 14.131}, "sites": [["La", "4c", 0, 0, 0], ["La", "16l", 0.1559, 0.6559, 0.1332], ["Rh", "8h", 0.3514, 0.8514, 0], ["Bi", "4a", 0, 0, 0.25]], "relaxed_in": "r²SCAN", "starting_structure": "a calculated one from the Alexandria database"}, "ground_state": {"method": "r²SCAN", "program": "dft", "energy_above_hull_meV_per_atom": 40}, "notes_on_the_results": {"notes": ["By their coarse meshes of k-points, the list's energies can be several meV off.", "The polarisation is averaged over about 0.1 eV, and is negative since it favours the minority spin.", "The magnetic order is undecided, since the lowest states are too close to rank with confidence. One of them has no moments, and the values are for another. DFT often gives a metal weak moments that the real one lacks, so this one's may not be real.", "No state is clearly lower than this one, of those found from seven collinear starts. The list's distances and energies, per La or Rh atom, are from rougher runs with fewer k-points, on the structure relaxed from parallel spins. With the full k-points, and relaxed only where that promised a gain, the best other state lies 2.2 meV per La or Rh atom higher. One rougher run, whose opposed spins are slight within the atomic spheres, ended 2.2 meV per La or Rh atom above parallel spins, and isn't counted among the other states."]}}